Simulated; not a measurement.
{"formula": "AuGaS2", "space_group": "Cc", "property": "band gap under pressure", "method": {"name": "r²SCAN, from cells of slightly less and more volume with the shape and atoms relaxed, at 0 K", "program": "dft", "known_error": "In our tests of r²SCAN on nine mostly stiff crystals without moments, the gap's dE/d ln V was on average 1.0 eV from the measured one and its dE/dP 7 meV per GPa, though a soft crystal's error per GPa can be many times that."}, "notes": ["The slopes leave out spin–orbit coupling, which can change them.", "The remaining notes are on the crystal's structure and ground state.", "The gap in r²SCAN is typically 20 to 30% too narrow, by our tests.", "With spin–orbit coupling a gap in r²SCAN is usually too narrow, so it needn't be nearer the real one than the gap without."], "caution": "Some of these results are doubtful; see the notes after them.", "values": {"gap_slope_with_pressure_meV_per_GPa": null, "gap_slope_with_log_volume_eV": null, "least_direct_gap_slope_with_log_volume_eV": 2.6, "hydrostatic_bulk_modulus_GPa": 28.6}, "structure": {"cell": {"a": 8.648, "b": 8.611, "c": 6.265, "beta": 131.18}, "sites": [["Au", "4a", 0, 0.0125, 0], ["Ga", "4a", 0.0865, 0.3797, 0.4597], ["S", "4a", 0.1691, 0.38, 0.1793], ["S", "4a", 0.2568, 0.1706, 0.7707]], "relaxed_in": "r²SCAN", "starting_structure": "a calculated one from the Alexandria database"}, "ground_state": {"method": "r²SCAN", "program": "dft", "energy_above_hull_meV_per_atom": 34, "band_gap_eV": 1.72, "band_gap_with_spin_orbit_eV": 1.57, "magnetic_order": "none"}, "notes_on_the_results": {"notes": ["With 2% less and more volume (steps of 0.02 in ln V), and the shape and atoms relaxed, the pressure changes by +0.61 and −0.53 GPa, which is a bulk modulus of 28.6 GPa. Each 1% of volume changes a by 0.05%, b by 0.53% and c by 0.35%, and the angles too.", "The r²SCAN gap changes by −89 meV when squeezed and by +45 meV when stretched. Those make no single slope, as the bottom of the conduction bands moves to another k-point when squeezed. The squeezed side alone gives a dE/d ln V of 4.45 eV and the stretched side 2.27, and neither counts as a result.", "The least direct gap changes by −52 meV when squeezed and by +52 meV when stretched, so its dE/d ln V is 2.60 eV and its dE/dP is −91.0 meV per GPa.", "The remaining notes are on the crystal's structure and ground state.", "Learned potentials relaxed some other structures of this formula and put them higher, and DFT didn't calculate them, so one may still be lower."]}, "run_times": {"this_property": ["r²SCAN relaxation in a fixed cell, 9 runs (8 atoms, 6×6×6 k-mesh): from 13 s (2 steps) to 22 s (5 steps) on 16 vCPUs (AMD EPYC), summing to 2.5 min.", "r²SCAN single point with band energies, 3 runs (8 atoms, 60 k-points, bands at 74 k-points): 18 to 19 s each on 4 vCPUs (AMD EPYC), summing to 56 s.", "Together these used 45 vCPU-minutes."]}}